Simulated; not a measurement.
{"formula": "PuPt2Si2", "space_group": "P4/nmm", "property": "magnetic ground state among collinear orders", "method": {"name": "r²SCAN", "program": "dft", "known_error": "On compounds of Ce, Yb and the actinides in our tests, it told rightly whether a magnet has a net moment or is an antiferromagnet in 29 of 41, and gave moments to 30 of 43 that have no magnetic order."}, "notes": ["The moments are spins alone, and a site's is that within a sphere whose radius is about 0.4 of its atom's shortest bond.", "The values with spin–orbit coupling rest on a further run, with no atom moved and the spins started along c. All the others leave it out.", "A partly filled 5f shell has several states in r²SCAN, and a calculation can end in one that is up to 0.1 eV per atom above the lowest, with another gap and another ranking of the magnetic orders. In our tests, r²SCAN's volumes for metals with moments on plutonium ran from 6% too small to 10% too large.", "The moments on plutonium are the spins alone, without the orbital moment, which opposes the spin and is usually as large or larger. The real moments on plutonium, and their order, may be quite different, and in many such metals they vanish. With five 5f electrons plutonium's real moment is about 1 μB at most, and with six it is zero, so a larger spin here doesn't mean a larger real moment.", "The fillings of the 5f orbitals in these states weren't compared, so some of the difference between them may not be a coupling of the spins.", "DFT can miss strong correlation in the 5f bands of plutonium, so the real states at the Fermi level may be quite different.", "r²SCAN can give a metal moments that are too large, or that the real one lacks, and can choose the wrong order."], "caution": "Some of these results are doubtful; see the notes after them.", "structure": {"origin_choice": 2, "cell": {"a": 4.227, "c": 9.79}, "sites": [["Pu", "2c", 0.25, 0.25, 0.2537], ["Pt", "2a", 0.75, 0.25, 0], ["Pt", "2c", 0.25, 0.25, 0.6212], ["Si", "2b", 0.75, 0.25, 0.5], ["Si", "2c", 0.25, 0.25, 0.8664]], "relaxed_in": "r²SCAN", "starting_structure": "a calculated one from the Materials Project"}, "values": {"magnetic_order": "antiferromagnetic", "kind_of_order_is_decided_in_this_method": true, "net_moment_μB_per_formula_unit": 0.0, "site_moments_μB": {"Pu": [4.94, -4.94]}, "with_spin_orbit": {"sizes_of_spin_moments_μB": {"Pu": 4.69}}, "without_it_on_the_same_k_points": {"sizes_of_spin_moments_μB": {"Pu": 4.95}}, "list_of_orders": [{"order": "the ground state's order (spins opposed in half of the Pu–Pu pairs at 4.23 Å, half at 5.70 Å and half at 5.79 Å)", "energy_meV_per_magnetic_atom": -31}, {"order": "spins opposed in all of the Pu–Pu pairs at 4.23 Å, half at 5.70 Å and half at 5.79 Å", "energy_meV_per_magnetic_atom": -30}, {"order": "spins opposed in none of the Pu–Pu pairs at 4.23 Å, all at 5.70 Å and all at 5.79 Å", "energy_meV_per_magnetic_atom": -8.3}, {"order": "parallel spins", "energy_meV_per_magnetic_atom": 0}]}, "ground_state": {"method": "r²SCAN", "program": "dft", "energy_above_hull_meV_per_atom": 0}, "notes_on_the_results": {"notes": ["By their coarse meshes of k-points, the list's energies can be several meV off.", "Spins are opposed in half of the Pu–Pu pairs at 4.23 Å and in half at 5.67 Å. The spins form (100) layers 2.1 Å apart, two up and two down.", "This is the lowest state found from six collinear starts. The list's distances and energies, per Pu, are from rougher runs with fewer k-points, on the structure to which parallel spins first relaxed. With the two compared states relaxed and with the full k-points, this state lies 27 meV per Pu below parallel spins. The list leaves out further states, from +2.6 up.", "Parallel spins gain 9.5 meV per Pu by a distortion that changes the crystal's symmetry, to which an opposed order led, and the comparison allows for that. Much of that gain may come from another filling of the f orbitals, and not from the atoms' moves.", "In its magnetic order, a distortion shifts atoms by up to 0.03 Å, which is averaged out in the structure that is given."]}}